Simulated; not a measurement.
{"formula": "Y10In3Te3", "space_group": "P-62m", "property": "plasma frequency and Fermi velocity", "method": {"name": "r²SCAN", "program": "The DFT code and BoltzTraP2 26.3.1", "known_error": "In our tests on 28 metals, its plasma frequencies missed the measured ones by 13% in the median and were mostly too high, most of all in the magnets Fe and FeSn, at 1.7 and 2.6 times the measured."}, "notes": ["BoltzTraP2 interpolated the bands from 144 irreducible k-points. The sums over the Fermi surface are at 300 K, without spin–orbit coupling. The plasma frequency is Drude's, unscreened. All electrons are taken to have one mean free path λ, which isn't calculated. Correlations that make electrons heavier are left out.", "These are the figures of the magnetic order that is given, and can change much with that order."], "caution": "The crystal's structure or ground state is in some doubt; see the notes after the results.", "values": {"plasma_frequency_eV": 1.51, "rms_fermi_velocity_1e5_m_per_s": 2.35, "resistivity_times_mean_free_path_1e-16_ohm_m2": 57.4, "lowest_plasma_frequency_eV": 1.3, "highest_plasma_frequency_eV": 1.86, "resistivity_times_mean_free_path_along_best_axis_1e-16_ohm_m2": 41.6, "resistivity_times_mean_free_path_along_worst_axis_1e-16_ohm_m2": 70.7}, "structure": {"cell": {"a": 9.005, "c": 6.436}, "sites": [["Y", "3f", 0.2399, 0, 0], ["Y", "3g", 0.7567, 0, 0.5], ["Y", "4h", "1/3", "2/3", 0.2488], ["In", "3f", 0.6089, 0, 0], ["Te", "3g", 0.3878, 0, 0.5]], "relaxed_in": "r²SCAN", "starting_structure": "a calculated one from the Alexandria database"}, "ground_state": {"method": "r²SCAN", "program": "dft", "energy_above_hull_meV_per_atom": 14, "magnetic_order": "antiferromagnetic"}, "notes_on_the_results": {"notes": ["The plasma frequency is 1.30 eV in the ab plane and 1.86 along c, with a root mean square of 1.51. On their own k-mesh, these sums have 0.45 states per eV and atom at the Fermi level.", "The resistivity times λ is 70.7 × 10⁻¹⁶ Ω m² in the ab plane and 41.6 along c, with a harmonic mean of 57.4.", "The remaining notes are on the crystal's structure and ground state.", "Only some starts reach its moments, and DFT often gives such a metal moments that the real one lacks, so this one's may not be real."]}, "run_times": {"this_property": ["r²SCAN single point with band energies, 5 runs (16 atoms, 288 k-points, spin-polarised): from 52 s (bands at 20 k-points) to 2.9 min (bands at 320 k-points) on 16 vCPUs (AMD EPYC), summing to 9.1 min.", "BoltzTraP2, band interpolation and Boltzmann transport, 3 runs (16 atoms, 18 bands): from 3 s (72 irreducible k-points) to 4 s (144 irreducible k-points) on 4 vCPUs (AMD EPYC), summing to 11 s.", "Together these used 2.4 vCPU-hours."]}}